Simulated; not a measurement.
{"formula": "VNi2Rh", "space_group": "Pmmn", "property": "relaxed structure and formation energy", "method": {"name": "r²SCAN", "program": "dft", "known_error": "On alloys and other crystals with few anions or none in our tests, it missed measured formation enthalpies by 0.05 eV per atom and volumes by 1.5% on average. Its competing phases and elements may have used any of our builds. Put on one zero, their energies agreed within 0.13 meV per atom in nine of ten, but about one magnetic run in fifty ended in another state."}, "notes": ["A learned potential took the relaxation's first steps, and DFT finished it. No distortion of lower symmetry was looked for, except any that an order of spins or orbitals brings, so the crystal may be unstable against one.", "The hull is built from a list of measured and predicted phases of these elements, in the same method. Most of those were relaxed by a learned potential and then loosely by DFT, which in a few left the potential's cell as it was.", "In our tests the cohesive energies of 22 transition metals missed by 0.4 eV per atom on average, and a compound carries its elements' errors in proportion.", "The states at the Fermi level are averaged over about 0.1 eV.", "The formation energy is relative to bcc V, ferromagnetic fcc Ni and fcc Rh.", "Our list of phases has no other structure of this formula, so none was compared."], "structure": {"origin_choice": 2, "cell": {"a": 4.104, "b": 5.092, "c": 4.5}, "sites": [["V", "2a", 0.25, 0.25, 0.1685], ["Ni", "4e", 0.25, 0.5004, 0.6565], ["Rh", "2b", 0.25, 0.75, 0.1626]], "relaxed_in": "r²SCAN", "before_relaxation": {"source": "a calculated one from the Alexandria database", "space_group": "Pmmn", "origin_choice": 2, "cell": {"a": 4.148, "b": 5.159, "c": 4.548}, "sites": [["V", "2a", 0.25, 0.25, 0.1682], ["Ni", "4e", 0.25, 0.5007, 0.6575], ["Rh", "2b", 0.25, 0.75, 0.1637]]}}, "values": {"formation_energy_eV_per_atom": -0.284, "energy_above_hull_meV_per_atom": 6, "cohesive_energy_eV_per_atom": 5.14, "band_gap_eV": 0.0, "states_at_fermi_level_per_eV_per_atom": 0.55, "unenhanced_sommerfeld_coefficient_mJ_per_K2_per_mol_of_atoms": 1.29, "density_g_per_cm3": 9.58, "volume_Å3_per_atom": 11.76, "magnetic_order": "none", "dimensions_of_bonding": 3, "is_polar": false, "nearest_neighbours_Å": {"Ni–Ni": 2.49, "V–Rh": 2.54}, "neighbours": {"V": "4 Rh (2 at 2.54 and 2 at 2.55 Å) and 8 Ni (6 at 2.54 and 2 at 2.63 Å) [anticuboctahedron]", "Ni": "4 Ni (2 at 2.49, 1 at 2.54 and 1 at 2.55 Å), 4 V (3 at 2.54 and 1 at 2.63 Å) and 4 Rh (2 at 2.55, 1 at 2.56 and 1 at 2.61 Å) [anticuboctahedron]", "Rh": "4 V (2 at 2.54 and 2 at 2.55 Å) and 8 Ni (4 at 2.55, 2 at 2.56 and 2 at 2.61 Å) [anticuboctahedron]"}, "shortest_distances_of_other_pairs_Å": {"Rh–Rh": 3.58, "V–V": 3.6}, "lowest_mixture_of_other_formulas": [{"formula": "VNi3", "space_group": "I4/mmm", "share_of_atoms": 0.667, "formation_energy_eV_per_atom": -0.223, "structure_is_from": "the Materials Project"}, {"formula": "VRh3", "space_group": "P6_3/mmc", "share_of_atoms": 0.333, "formation_energy_eV_per_atom": -0.424, "structure_is_from": "the Materials Project"}], "energy_above_that_mixture_meV_per_atom": 6}, "notes_on_the_results": {"notes": ["The VRh₃ in the mixture lies 9 meV per atom below a measured form, which is in space group Pm-3m (COD 1523066).", "No lower state came from starting with parallel or opposed spins. The first, coarse run had moments, which died in the relaxation."]}, "run_times": {"relaxation_and_ground_state": ["The learned potential PET-OMat, first guess at the structure, which DFT may not use (8 atoms): 11 s on 4 vCPUs (Intel Xeon).", "r²SCAN single point, 9 runs (8 atoms): from 12 s (504 k-points, light settings) to 31 s (490 k-points, spin-polarised, light settings) on 4 vCPUs (AMD EPYC), summing to 3.1 min.", "r²SCAN single point, 4 runs (16 atoms, spin-polarised, light settings): from 15 s to 24 s (both of those: 252 k-points) on 16 vCPUs (AMD EPYC), summing to 78 s.", "r²SCAN relaxation, 2 runs (8 atoms, 420 k-points, spin-polarised, 6 steps): 22 to 23 s each on 16 vCPUs (AMD EPYC).", "r²SCAN single point with band energies (8 atoms, 490 k-points, bands at 380 k-points): 9 s on 16 vCPUs (AMD EPYC).", "Together these used 48 vCPU-minutes."]}}